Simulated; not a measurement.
{"formula": "Ge", "space_group": "Fd-3m", "property": "relaxed structure and ground state", "method": {"name": "r²SCAN", "program": "VASP 6.6.1", "in_general": "The crystal is relaxed with density functional theory in VASP, a plane-wave PAW code, using r²SCAN, a meta-GGA functional, with spin. DFT starts from a learned potential's guess (PET-MAD or PET-OMat) where that lies near the starting structure, and from the starting structure too where the guess goes far. A few collinear magnetic orders are tried wherever a moment survives, and the relaxation keeps the starting symmetry unless such an order lowers it. All this is at 0 K, for perfectly ordered crystals, without zero-point energy, spin–orbit coupling, a Hubbard U or long-range dispersion forces. VASP gives the energies, forces and stresses, and our own optimiser moves the atoms and the cell, with the stress corrected for the finite cutoff."}, "structure": {"origin_choice": 2, "cell": {"a": 5.676}, "sites": [["Ge", "8a", 0.125, 0.125, 0.125]], "relaxed_in": "r²SCAN", "starting_structure": "a measured one from the Crystallography Open Database", "before_relaxation": {"space_group": "Fd-3m", "origin_choice": 2, "cell": {"a": 5.658}, "sites": [["Ge", "8a", 0.125, 0.125, 0.125]]}}, "values": {"volume_Å3_per_atom": 22.85, "density_g_per_cm3": 5.28, "formation_energy_eV_per_atom": -0.003, "cohesive_energy_eV_per_atom": 3.87, "band_gap_eV": 0.34, "least_direct_gap_eV": 0.34, "magnetic_order": "none"}, "measured": ["Measured at 298 K: a = 5.658 Å (Hom et al., Journal of Applied Crystallography, 1975; COD 9011999). The relaxed volume is 1.0% larger."], "notes_on_the_results": {"notes": ["Relaxed Ge: space group Fd-3m, 2 atoms in the primitive cell, 22.85 Å³ per atom, 5.28 g/cm³", "Neighbours: Ge has 4 Ge at 2.46 Å [tetrahedron].", "Formation energy: −0.003 eV per atom, from Ge (space group Fd-3m).", "Magnetism: no moments survive from a start with parallel spins.", "Band gap (r²SCAN): 0.34 eV, direct, at Γ."]}, "run_times": {"this_calculation": ["VASP, r²SCAN single point, 2 runs (2 atoms): 14 s (5×5×5 k-mesh, spin-polarised, light settings) and 17 s (432 k-points) on 4 vCPUs (Intel Xeon).", "The learned potential PET-OMat, finite-difference Hessian to precondition DFT's relaxation (2 atoms): 7 s on 4 vCPUs (Intel Xeon).", "VASP, r²SCAN relaxation (2 atoms, 6×6×6 k-mesh, 3 steps): 49 s on 4 vCPUs (Intel Xeon).", "VASP, r²SCAN single point with band energies (2 atoms, 432 k-points, bands at 118 k-points): 34 s on 4 vCPUs (Intel Xeon).", "Together these used 8.1 vCPU-minutes."]}}